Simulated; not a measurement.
{"formula": "RbZr2(AsO4)3", "space_group": "R-3c", "property": "elastic stiffness", "method": {"name": "r²SCAN, from the stresses under strains of about 1% with the atoms relaxed, at 0 K", "program": "dft", "known_error": "In our tests of r²SCAN on semiconductors and insulators without moments, the bulk modulus was typically 6% from the measured one (167 crystals), and the shear modulus 4%, mostly too high (57)."}, "notes": ["The constants are the independent ones, in Voigt's notation, with x along a and y in the plane of a and b.", "The first three moduli are a polycrystal's, as Hill's means of Reuss's and Voigt's bounds, and they give the sound speeds and the Debye temperature. The hydrostatic bulk modulus is a single crystal's, in the limit of zero pressure. The minimum conductivity is Cahill's estimate of what vibrations alone would carry in the same solid fully disordered, at high temperature, and isn't the crystal's.", "An elastically stable crystal can still have unstable vibrations.", "The remaining notes are on the crystal's structure and ground state.", "The gap in r²SCAN is typically 20 to 30% too narrow, by our tests."], "structure": {"cell": {"a": 9.046, "c": 25.158}, "sites": [["Rb", "6b", 0, 0, 0], ["Zr", "12c", 0, 0, 0.1491], ["As", "18e", 0.281, 0, 0.25], ["O", "36f", 0.03, 0.195, 0.9014], ["O", "36f", 0.0576, 0.2091, 0.197]], "relaxed_in": "r²SCAN", "starting_structure": "a calculated one from the Materials Project"}, "values": {"bulk_modulus_GPa": 101, "shear_modulus_GPa": 38.7, "young_modulus_GPa": 103, "poisson_ratio": 0.33, "elastically_stable": true, "elastic_constants_GPa": {"C11": 134, "C12": 70.2, "C13": 88.2, "C33": 157, "C44": 60.6, "C14": -13.4}, "density_g_per_cm3": 3.83, "hydrostatic_bulk_modulus_GPa": 99.7, "bulk_modulus_bounds_GPa": [99.7, 102], "shear_modulus_bounds_GPa": [35.0, 42.4], "universal_anisotropy_index": 1.1, "bulk_over_shear_modulus": 2.6, "young_moduli_along_x_y_z_GPa": [74.4, 74.4, 80.4], "linear_compressibilities_along_x_y_z_per_TPa": [4.17, 4.17, 1.68], "longitudinal_sound_speed_km_per_s": 6.31, "transverse_sound_speed_km_per_s": 3.18, "mean_sound_speed_km_per_s": 3.57, "debye_temperature_K": 417, "minimum_lattice_thermal_conductivity_W_per_m_K": 1.1}, "ground_state": {"method": "r²SCAN", "program": "dft", "energy_above_hull_meV_per_atom": 0, "magnetic_order": "none"}, "run_times": {"this_property": ["r²SCAN relaxation in a fixed cell for the elastic constants, 5 runs (36 atoms, 50 k-points): from 19 s (3 steps) to 51 s (6 steps) on 16 vCPUs (AMD EPYC), summing to 3.2 min."]}}